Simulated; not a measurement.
{"formula": "Mg2Ir5SnSi2", "space_group": "P4/mbm", "property": "optical response and colour of a metal", "method": {"name": "r²SCAN", "program": "dft", "known_error": "In our tests on 21 metals, its reflectance near 633 nm missed the measured one by 4 percentage points in the median, but by 19 to 28 in copper, TiN and AuAl₂, and in an earlier test by 38 in VN."}, "notes": ["The spectrum is that of independent particles, without local fields or spin–orbit coupling. The free electrons' damping isn't calculated, but taken as 0.1 eV. The transitions between bands are smeared by 0.1 eV, and their lifetimes, which would smooth peaks and dips, are left out.", "The lowest plasmon is taken as the first energy at which ε₁ rises through zero with an ε₂ under 2, or under 5 if that zero is sharp. The strongest peak of energy loss can lie far higher. Over 8 eV ε₁ often grazes zero, so the plasmon can be many eV wide, and another zero could have counted. Its energy hasn't been tested against measurement."], "values": {"unscreened_plasma_energy_of_free_electrons_eV": 4.31, "least_unscreened_plasma_energy_over_polarisations_eV": 2.93, "polarisation_of_plasmon_and_onset": "along c", "lowest_plasmon_eV": 19.96, "interband_onset_eV": null, "reflectance_percent": {"450 nm": 48, "550 nm": 57, "633 nm": 58, "650 nm": 59}, "permittivity_at_633_nm": {"ε1": -3.8, "ε2": 14}, "interband_ε2": {"0.5 eV": 95, "0.75 eV": 34, "1 eV": 27, "1.25 eV": 25, "1.5 eV": 20, "2 eV": 13, "3 eV": 11, "5 eV": 7.3}, "plasmonic_quality_−ε1/ε2_at_633_nm": 0.27, "colour_CIELAB": {"L*": 80, "a*": -2, "b*": 8, "C*": 8}, "sunlight_absorbed_by_an_opaque_piece_percent": 41, "daylight_through_a_10_nm_film_percent": 28, "width_of_hyperbolic_range_eV": 0.0, "absorption_of_a_small_sphere_in_water_um2_per_um3": {"400 to 700 nm": 19, "700 to 1350 nm": 5.2}, "mean_interband_ε2_from_800_to_2500_nm": 34}, "structure": {"cell": {"a": 9.451, "c": 3.461}, "sites": [["Mg", "4g", 0.1722, 0.6722, 0], ["Ir", "2c", 0, 0.5, 0.5], ["Ir", "8j", 0.074, 0.2109, 0.5], ["Sn", "2a", 0, 0, 0], ["Si", "4g", 0.3735, 0.8735, 0]], "relaxed_in": "r²SCAN", "starting_structure": "a calculated one from the Alexandria database"}, "ground_state": {"method": "r²SCAN", "program": "dft", "energy_above_hull_meV_per_atom": 37, "magnetic_order": "none"}, "notes_on_the_results": {"notes": ["A reflectance is a flat surface's at normal incidence, and the colour is that of its mirror reflection in daylight. They and ε are means over polarisations. The film is free-standing, and the sunlight is AM1.5G. The sphere is far smaller than the wavelength, and a value for a range is a mean over photon energy.", "The crystal is so anisotropic that the film is calculated from the whole tensor of ε, and not from its mean. The film's value is the daylight that passes through flat grains which are much wider than the wavelength, averaged over all their orientations, for unpolarised light that falls face on. A single crystal 10 nm thick would pass 25 to 32%, depending on its orientation. A film whose grains are far smaller than its thickness would pass 29%, by Bruggeman's effective medium. We haven't tested either model of the grains against a measured film, and grains of a size between them can give a value outside both.", "The free electrons' plasma energy is 4.31 eV (2.9 across c and 6.2 along c). The plasmon is given for light polarised along c, where the crystal conducts best. That polarisation's ε₁ first rises through zero at 3.32 eV, but with an ε₂ of 5.5 that is too damped to count as a plasmon. The lowest zero that is sharp, or has little loss, is the plasmon at 19.96 eV.", "Up to 8 eV, the mean ε₂ of the transitions between bands has a local peak of 8.3 at 7.2 eV. For light polarised along c, the ε₂ of the transitions between bands is already over 1 at 0.3 eV, the lowest energy that is looked at, so no onset is given. A clear window, in which it stays under 1 just above the plasmon, is looked for only where the plasmon lies under 5 eV.", "At 633 nm, by axis, ε is 4.5 + 16i across c and −21 + 11i along c. Depending on the polarisation, it reflects 46% across c and 83% along c, a contrast of 37 points.", "The absorption of a small sphere of it in water has no strong, clear peak between 0.5 and 5 eV, but rises to 45 μm² per μm³ by 5 eV. The sphere's plasmon needs ε₁ near −3.5 and a small ε₂.", "From 1.04 eV to 3.31 eV, ε₁ is negative for one polarisation and positive for another, and that is the widest of several such stretches. But to count as hyperbolic it has to be larger in size than ε₂ in both, and no such range is 0.05 eV wide. Within that stretch it comes nearest at 2.16 eV, where ε is 5.8 + 15i across c and −15 + 7.9i along c."]}, "run_times": {"this_property": ["r²SCAN single point with independent-particle optics (20 atoms, 224 k-points, 112-point k-mesh for the optics, 275 bands, k·p interpolation between the k-points): 6.2 min on 4 vCPUs (Intel Xeon)."]}}